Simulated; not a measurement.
{"material": "amorphous Zr₅₇Mg₄₃ oxide", "family": "amorphous high-κ oxides", "design": {"base": "Zr", "second": "Mg", "second_percent": 43, "third": null, "third_percent": 0, "fourth": null, "fourth_percent": 0, "nitrogen": 0}, "nominal_atomic_percent": {"Mg": 16.73, "O": 61.09, "Zr": 22.18}, "method": "One cell of this glass, which learned potentials quenched from the melt and DFT then relaxed. One cell's values scatter about the glass's. Springs kept the hot anions from pairing. So fast a quench leaves more disorder than a real glass has, and the composition may really crystallise or unmix. VASP then calculated the cells in r²SCAN+rVV10 at one k-point, without spin. A learned potential proposes how the ions follow a strain or a field, and directions in which it slides are pinned. That can leave one cell's modulus a fifth too high. The moduli are Voigt's averages, an upper bound. Neighbours are counted within 1.32 times the cation's usual distance to its three nearest anions, and their means are over the cations. The mean bond length averages each kind of bond's median. The formation energy is from the elements' crystals and molecules, with no correction. The electrons' responses are plain r²SCAN's. The spectrum is of independent electrons on a finer mesh, with the empty bands raised by HSE06's shift. Tauc's line is fitted where α is 30,000 to 200,000 per cm, and no gap is given where it ends well below the cells' lowest transitions. The index is at 633 nm, from ε∞ in a finite field, with that spectrum's dispersion.", "check_against_measurements": {"summary": "Against measurements on dense films and bulk glasses of oxides and oxynitrides, this method's mean error, and its root-mean-square error in a change, were: density 1% low and 5% (45 cases); Young's modulus 18% low and 21% (29 cases); index 1% high and 3% (34 cases); dielectric constant κ 3% low and 37% (76 cases); Tauc gap 13% low and 23% (31 cases, and 1 with no value). Over amorphous materials of all sorts, they were 1% high and 2% for 50 bond lengths, and 1% high and 13% for 53 coordination numbers. No formation energy or thermal conductivity was compared.", "properties": {"density": {"bar": "met", "least_change_taken_as_resolved": "12%"}, "Young's modulus": {"bar": "missed, with an error in a change of 21% (23% among films), against a bar of 11% and 64% for predicting no change", "least_change_taken_as_resolved": "26%"}, "refractive index": {"bar": "missed, with an error in a change of 4.1% among films, against a bar of 3.5% and 19% for predicting no change", "least_change_taken_as_resolved": "7%"}, "dielectric constant κ": {"bar": "missed, with an error in a change of 37% (45% among films), against a bar of 15% and 90% for predicting no change", "least_change_taken_as_resolved": "57%"}, "Tauc gap": {"bar": "missed, with an error in a change of 23%, against a bar of 9% and 39% for predicting no change", "least_change_taken_as_resolved": "26%"}, "mean bond length": {"bar": "missed, with an error in a change of 2.7% among films, against a bar of 2% and 22% for predicting no change", "least_change_taken_as_resolved": "4%"}, "mean coordination number": {"bar": "missed, with an error in a change of 13% (15% among films), against a bar of 10% and 69% for predicting no change", "least_change_taken_as_resolved": "17%"}}}, "known_limit": "In the comparison with measurements, five of nine films with much La or Zr had a calculated κ of 1.6 to 1.8 times the measured one, though two of LaLuO₃ had a third too little. So a rise in κ that comes from adding either may not be real.", "atoms_in_the_cell": {"Mg": 16, "O": 60, "Zr": 22}, "density_g_per_cm3": 4.702, "youngs_modulus_gpa": 123.444, "mean_coordination": 5.658, "mean_bond_length_angstrom": 2.088, "formation_energy_ev_per_atom": -3.405, "static_dielectric_constant": 19.472, "refractive_index": 2.023, "tauc_gap_ev": 5.408, "bulk_modulus_gpa": 116.053, "shear_modulus_gpa": 46.663, "electronic_dielectric_constant": 3.968, "hse06_gap_between_levels_at_gamma_ev": 5.322, "failures": [], "structure_from_the_learned_potential": {"cubic_cell_side_angstrom": 10.588, "positions_angstrom": {"Mg": [[5.63, 1.511, 6.595], [8.328, 9.476, 3.654], [0.207, 0.474, 2.616], [0.468, 0.365, 7.266], [5.463, 2.465, 10.155], [1.589, 8.366, 10.55], [6.179, 9.391, 8.808], [5.42, 1.819, 3.232], [8.466, 4.195, 10.218], [4.725, 9.638, 4.04], [9.153, 5.892, 6.029], [0.964, 7.406, 7.767], [3.326, 7.132, 2.631], [10.458, 4.235, 8.048], [5.0, 4.701, 4.559], [2.883, 10.448, 1.844]], "O": [[8.803, 7.997, 0.65], [9.85, 1.901, 6.814], [0.007, 9.027, 6.647], [8.341, 0.076, 5.209], [8.639, 3.742, 1.493], [7.376, 5.872, 10.555], [9.454, 10.525, 8.519], [7.809, 0.715, 10.322], [4.628, 4.079, 9.212], [4.056, 3.163, 3.557], [8.424, 7.477, 3.109], [3.1, 4.744, 0.837], [1.493, 0.584, 8.909], [10.111, 5.41, 9.658], [4.703, 0.178, 2.385], [6.261, 8.716, 3.03], [7.763, 8.303, 8.343], [0.42, 9.416, 1.246], [2.36, 7.749, 6.364], [10.543, 8.127, 9.373], [7.03, 3.201, 9.199], [5.229, 0.486, 9.88], [6.171, 2.035, 1.342], [4.768, 6.854, 1.186], [2.107, 3.306, 5.95], [6.938, 0.186, 7.541], [0.779, 3.544, 1.148], [8.136, 10.346, 1.945], [9.198, 4.32, 4.771], [5.0, 3.532, 6.43], [8.308, 7.682, 5.711], [3.854, 1.564, 7.7], [6.334, 8.653, 0.11], [3.217, 5.454, 6.945], [9.695, 2.843, 9.309], [10.196, 5.794, 1.761], [3.542, 6.056, 4.3], [1.442, 4.238, 3.543], [6.296, 5.836, 3.174], [0.363, 5.727, 6.802], [9.801, 2.063, 3.325], [0.741, 6.981, 4.204], [3.055, 9.543, 0.137], [10.165, 1.127, 0.803], [1.784, 0.223, 5.748], [2.765, 1.817, 0.539], [2.869, 8.986, 3.486], [2.02, 1.283, 3.082], [10.393, 9.446, 3.725], [5.279, 8.409, 5.474], [5.966, 5.891, 5.954], [4.319, 8.974, 8.1], [7.358, 2.712, 6.672], [1.68, 7.089, 1.47], [5.368, 6.411, 8.449], [1.622, 3.725, 8.997], [8.262, 5.361, 7.777], [7.24, 2.123, 3.695], [2.373, 6.674, 9.524], [4.676, 0.874, 4.969]], "Zr": [[8.167, 1.876, 1.806], [8.671, 2.198, 5.16], [4.205, 6.001, 10.095], [1.133, 5.44, 0.322], [6.888, 7.121, 1.528], [6.136, 10.348, 1.067], [4.335, 7.262, 6.827], [8.57, 9.406, 6.813], [10.394, 7.723, 2.409], [2.834, 1.693, 4.941], [3.47, 10.534, 9.057], [1.881, 5.469, 5.267], [1.381, 8.899, 4.968], [8.735, 6.934, 9.411], [2.652, 3.193, 2.071], [9.39, 9.908, 10.537], [6.331, 4.577, 7.679], [10.059, 4.165, 2.942], [8.245, 1.681, 8.354], [6.694, 7.226, 4.546], [3.24, 3.53, 7.687], [0.898, 2.098, 10.137]]}}, "structure_relaxed_by_dft": {"cubic_cell_side_angstrom": 10.582, "positions_angstrom": {"Mg": [[5.623, 1.506, 6.588], [8.327, 9.475, 3.652], [0.209, 0.481, 2.613], [0.474, 0.362, 7.263], [5.463, 2.471, 10.156], [1.595, 8.359, 10.542], [6.173, 9.376, 8.803], [5.413, 1.82, 3.231], [8.459, 4.185, 10.211], [4.72, 9.634, 4.036], [9.151, 5.886, 6.026], [0.977, 7.395, 7.763], [3.319, 7.137, 2.633], [10.456, 4.235, 8.044], [5.015, 4.712, 4.531], [2.88, 10.441, 1.847]], "O": [[8.796, 7.983, 0.652], [9.847, 1.883, 6.802], [0.015, 9.022, 6.648], [8.326, 0.069, 5.208], [8.639, 3.737, 1.489], [7.36, 5.861, 10.541], [9.455, 10.515, 8.513], [7.807, 0.719, 10.313], [4.633, 4.08, 9.208], [4.055, 3.174, 3.564], [8.415, 7.47, 3.114], [3.106, 4.742, 0.833], [1.491, 0.588, 8.906], [10.101, 5.393, 9.656], [4.694, 0.183, 2.386], [6.244, 8.699, 3.016], [7.765, 8.306, 8.349], [0.418, 9.414, 1.233], [2.352, 7.734, 6.349], [10.538, 8.1, 9.365], [7.03, 3.196, 9.198], [5.232, 0.49, 9.869], [6.161, 2.036, 1.343], [4.766, 6.852, 1.201], [2.098, 3.307, 5.964], [6.929, 0.186, 7.542], [0.786, 3.54, 1.156], [8.122, 10.341, 1.946], [9.19, 4.321, 4.768], [4.996, 3.535, 6.432], [8.309, 7.677, 5.718], [3.852, 1.568, 7.692], [6.328, 8.646, 0.102], [3.211, 5.45, 6.956], [9.694, 2.835, 9.297], [10.198, 5.784, 1.752], [3.549, 6.079, 4.321], [1.452, 4.238, 3.547], [6.299, 5.82, 3.176], [0.365, 5.726, 6.8], [9.797, 2.061, 3.322], [0.73, 6.976, 4.2], [3.066, 9.538, 0.136], [10.152, 1.13, 0.802], [1.78, 0.224, 5.742], [2.771, 1.814, 0.534], [2.862, 8.986, 3.48], [2.019, 1.291, 3.081], [10.386, 9.447, 3.717], [5.287, 8.408, 5.466], [5.969, 5.886, 5.944], [4.305, 8.968, 8.087], [7.353, 2.713, 6.668], [1.677, 7.088, 1.468], [5.364, 6.415, 8.435], [1.617, 3.732, 9.011], [8.26, 5.365, 7.774], [7.231, 2.117, 3.696], [2.374, 6.673, 9.517], [4.666, 0.872, 4.966]], "Zr": [[8.155, 1.875, 1.805], [8.667, 2.203, 5.154], [4.211, 6.005, 10.094], [1.137, 5.433, 0.309], [6.88, 7.112, 1.528], [6.127, 10.342, 1.065], [4.33, 7.256, 6.81], [8.569, 9.404, 6.812], [10.384, 7.714, 2.402], [2.831, 1.701, 4.947], [3.473, 10.535, 9.047], [1.88, 5.465, 5.271], [1.369, 8.898, 4.966], [8.73, 6.923, 9.403], [2.66, 3.192, 2.071], [9.378, 9.894, 10.527], [6.323, 4.58, 7.671], [10.062, 4.16, 2.937], [8.234, 1.678, 8.349], [6.7, 7.223, 4.54], [3.237, 3.538, 7.699], [0.893, 2.095, 10.142]]}}, "run_times": ["melt and quench on the learned potential PET-MAD-S 1.6 (with VASP's single points, to correct its pressure), 6 runs (98 to 100 atoms): 8,895 to 13,829 s each on 4 vCPUs (AMD EPYC).", "r²SCAN+rVV10 relaxation in VASP, 6 runs (98 to 100 atoms): 298 to 474 s each on 16 vCPUs (AMD EPYC, Intel Xeon).", "r²SCAN response to a field in VASP, 4 runs (98 to 100 atoms): 717 to 1,992 s each on 16 vCPUs (AMD EPYC, Intel Xeon).", "r²SCAN+rVV10 force constants in VASP, 4 runs (98 to 100 atoms): 349 to 660 s each on 16 vCPUs (AMD EPYC, Intel Xeon).", "r²SCAN+rVV10 elastic constants in VASP, 6 runs (98 to 100 atoms): 895 to 1,133 s each on 16 vCPUs (AMD EPYC).", "HSE06 levels in VASP, 4 runs (98 to 100 atoms): 151 to 298 s each on 16 vCPUs (AMD EPYC, Intel Xeon).", "r²SCAN optical spectrum in VASP, 4 runs (98 to 100 atoms): 673 to 808 s each on 16 vCPUs (AMD EPYC)."]}